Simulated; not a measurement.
{"formula": "NiPd6Au2", "space_group": "Fmmm", "property": "orbital make-up of the electronic states", "method": {"name": "r²SCAN, with Löwdin's projections of the states", "program": "our DFT code", "known_error": "In our tests on 61 crystals, our DFT code and VASP agreed within 0.05 eV on a centre and 1 point on a share nine times in ten, but another choice of orbitals often changes a share by 10 to 60% of itself, and typically moves a centre by 0.1 eV, or by 0.3 for an early metal's d and 0.7 for a metal's p."}, "notes": ["Our DFT code projects the states on free atoms' orbitals, made orthogonal by Löwdin's method, and our own script averages over energy, so counts and shares are approximate.", "The values leave out spin–orbit coupling.", "The remaining notes are on the crystal's structure and ground state.", "r²SCAN can give a metal moments that are too large, or that the real one lacks, and can choose the wrong order."], "caution": "The crystal's structure or ground state is in some doubt; see the notes after the results.", "structure": {"cell": {"a": 3.92, "b": 11.791, "c": 11.802}, "sites": [["Ni", "4a", 0, 0, 0], ["Pd", "8i", 0, 0, 0.3343], ["Pd", "16m", 0, 0.164, 0.167], ["Au", "8h", 0, 0.3376, 0]], "relaxed_in": "r²SCAN", "starting_structure": "a calculated one from the Alexandria database"}, "values": {"filled_shells": null, "shares_at_the_fermi_level_percent": null}, "ground_state": {"method": "r²SCAN", "program": "our DFT code", "energy_above_hull_meV_per_atom": 33, "magnetic_order": "ferromagnetic", "kind_of_order_is_decided_in_this_method": false}, "notes_on_the_results": {"notes": ["A run for this analysis departs from the ground state's: a moment differs by 0.17 μB. So one of the two isn't converged, or they are in different states. For that reason its figures, which follow, don't count as the crystal's values. Filled states per atom, of the shells that this analysis covers, with their centre, and in brackets their mean energies around the 10% and the 90% mark: Ni 3d, 8.7 electrons at −1.89 eV (−3.85 to −0.41); Pd 4d, 9.3 electrons at −2.39 eV (−4.67 to −0.52); Au 5d, 9.7 electrons at −4.18 eV (−5.63 to −1.42). Energies are from the Fermi level, and states are counted down to −12 eV. A shell may have gaps between its marks, and a little weight in a distant band can pull either one far out.", "A run for this analysis departs from the ground state's: a moment differs by 0.17 μB. So one of the two isn't converged, or they are in different states. For that reason its figures, which follow, don't count as the crystal's values. States at the Fermi level, per eV and per atom of each element: Ni 3d 1.148, Pd 4d 0.854 and Au 5d 0.241. So the states there are 16% Ni 3d, 69% Pd 4d, 7% Au 5d and 9% in other orbitals. All the states, of both spins, per eV and atom: 0.821 at the Fermi level. Below it they average 1.517 over 0.3 eV and 1.776 over 1.5 eV, and above it 0.738 and 0.421. Within 1.5 eV of the Fermi level, and averaged over about 0.1 eV, that density is highest (2.01) at −0.85 eV. It is lowest (0.26) at the upper end of that range.", "The remaining notes are on the crystal's structure and ground state.", "A distortion to a lower symmetry strains the crystal by up to 0.3% and shifts atoms by up to 0.01 Å, which is averaged out in the structure that is given."]}, "run_times": {"this_property": ["Our DFT code, r²SCAN single point with density of states, 2 runs (18 atoms, 1,210-point k-mesh for the density of states, spin-polarised): 14 min (180 k-points) and 43 min (648 k-points) on 16 vCPUs (Intel Xeon)."]}}